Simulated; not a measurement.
{"material": "amorphous Zn₅₄Ga₂₉Al₁₇ oxide", "family": "amorphous oxide semiconductors", "design": {"base": "Zn", "second": "Al", "second_percent": 17, "third": "Ga", "third_percent": 29, "fourth": null, "fourth_percent": 0}, "nominal_atomic_percent": {"Al": 7.62, "Ga": 13.0, "O": 55.16, "Zn": 24.22}, "method": "The learned potential PET-MAD-S 1.6 cooled 6 melts of about 97 atoms (starting temperature 3000 to 3700 K) at 66 to 230 K/ps, with its pressure corrected to DFT's, to 45% of their starting temperature, and then to 300 K in a few ps. r²SCAN+rVV10 then relaxed each glass's atoms and volume at 0 K. Springs kept the hot anions from pairing. So fast a quench leaves more disorder than a real glass has, and the composition may really crystallise or unmix. VASP then calculated the cells in r²SCAN+rVV10 at one k-point, without spin. A cell counts as relaxed if no force is over 0.15 eV/Å. A learned potential proposes how the ions follow a strain or a field, and directions in which it slides are pinned. That can leave one cell's modulus a fifth too high. The moduli are Voigt's averages, an upper bound. Neighbours are counted within 1.32 times the cation's usual distance to its three nearest anions, and their means are over the cations. The mean bond length averages each kind of bond's median. The formation energy is from the elements' crystals and molecules, whose runs had their own cutoff and k-meshes, with no correction. The electrons' responses are plain r²SCAN's. ε∞ is from our DFT code, by perturbation theory on a 3×3×3 mesh, with the cells as VASP had relaxed them. The ions' part of κ is VASP's, with Born charges from a finite field at one k-point. The spectrum is VASP's, of independent electrons on a 3×3×3 mesh, with the empty bands raised by HSE06's shift. Tauc's line is fitted where α is 30,000 to 200,000 per cm, and no gap is given where it ends well below the cells' lowest transitions. The index is at 633 nm, from our DFT code's ε∞, with that spectrum's dispersion.", "check_against_measurements": {"summary": "Against measurements on dense films and bulk glasses of oxides and oxynitrides, this method's mean error, and its root-mean-square error in a change, were: density 1% low and 5% (45 cases); Young's modulus 18% low and 21% (29 cases); index 1% high and 3% (34 cases); dielectric constant κ 3% low and 37% (76 cases); Tauc gap 13% low and 23% (31 cases, and 1 with no value). Over amorphous materials of all sorts, they were 1% high and 2% for 50 bond lengths, and 1% high and 13% for 53 coordination numbers. No formation energy or thermal conductivity was compared. Those cases had ε∞ from VASP's finite field at one k-point, so the index and κ with our DFT code's ε∞ haven't been compared with measurements.", "properties": {"density": {"bar": "met", "least_change_taken_as_resolved": "12%"}, "Young's modulus": {"bar": "missed, with an error in a change of 21% (23% among films), against a bar of 11% and 64% for predicting no change", "least_change_taken_as_resolved": "26%"}, "refractive index": {"bar": "missed, with an error in a change of 4.1% among films, against a bar of 3.5% and 19% for predicting no change", "least_change_taken_as_resolved": "7%"}, "dielectric constant κ": {"bar": "missed, with an error in a change of 37% (45% among films), against a bar of 15% and 90% for predicting no change", "least_change_taken_as_resolved": "57%"}, "mean bond length": {"bar": "missed, with an error in a change of 2.7% among films, against a bar of 2% and 22% for predicting no change", "least_change_taken_as_resolved": "4%"}, "mean coordination number": {"bar": "missed, with an error in a change of 13% (15% among films), against a bar of 10% and 69% for predicting no change", "least_change_taken_as_resolved": "17%"}}}, "density_g_per_cm3": {"mean": 4.928, "standard_error": 0.075, "cells": 6}, "youngs_modulus_gpa": {"mean": 97.471, "standard_error": 3.383, "cells": 6}, "refractive_index": {"mean": 1.934, "standard_error": 0.011, "cells": 4}, "static_dielectric_constant": {"mean": 11.538, "standard_error": 0.656, "cells": 4}, "mean_coordination": {"mean": 4.252, "standard_error": 0.03, "cells": 6}, "mean_bond_length_angstrom": {"mean": 1.916, "standard_error": 0.004, "cells": 6}, "formation_energy_ev_per_atom": {"mean": -1.999, "standard_error": 0.005, "cells": 6}, "reuss_lower_bound_on_youngs_modulus_gpa": 89.125, "neighbours": {"Al": {"O": {"number": 4.273, "median_distance_angstrom": 1.777}}, "Ga": {"O": {"number": 4.355, "median_distance_angstrom": 1.876}}, "O": {"Al": {"number": 0.584, "median_distance_angstrom": 1.777}, "Ga": {"number": 1.028, "median_distance_angstrom": 1.876}, "Zn": {"number": 1.848, "median_distance_angstrom": 1.983}}, "Zn": {"O": {"number": 4.19, "median_distance_angstrom": 1.983}}}, "notes_on_the_results": {"remarks": ["1 of the 6 melts showed Bragg peaks at first, and ended amorphous only when cooled again, faster.", "HSE06's highest filled and lowest empty levels at Γ, which may be a defect's, lie 3.25, 3.35, 3.05, 2.86 eV apart in the cells. It puts the six levels on each side of the gap 1.31 eV further apart, on average, than r²SCAN does.", "No Tauc gap is given, since the fitted line ends below the cells' lowest transitions.", "The cells' own indices are 1.950, 1.932, 1.904, 1.951, and those cells' mean density is 4.988 g/cm³."]}, "run_times": ["r²SCAN response to a field in our DFT code, 4 runs (96 to 98 atoms): 24 to 30 s each on one H100."]}